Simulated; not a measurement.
{"material": "amorphous Si₃₅Al₃₁B₂₀P₁₄ oxide", "nominal_atomic_percent": {"Al": 11.01, "B": 7.1, "O": 64.48, "P": 4.97, "Si": 12.43}, "how_its_cells_were_made": "The learned potential PET-MAD-S 1.6 cooled 6 melts of about 101 atoms (starting temperature 3900 to 4400 K) at 110 to 120 K/ps, with its pressure corrected to DFT's, to 45% of their starting temperature, and then to 300 K in a few ps. VASP, in r²SCAN+rVV10 without spin, then relaxed each glass's atoms and volume at 0 K. Springs kept the hot anions from pairing. So fast a quench leaves more disorder than a real glass has, and the composition may really crystallise or unmix.", "cell": "Number 1 of 6. One cell's values scatter about the glass's.", "atoms_in_the_cell": {"Al": 10, "B": 7, "O": 62, "P": 5, "Si": 12}, "structure": {"method": "A learned potential's quench, last relaxed in r²SCAN+rVV10 by our DFT code.", "cubic_cell_side_angstrom": 10.889, "positions_angstrom": {"Al": [[8.66, 5.67, 3.18], [6.65, 7.67, 1.43], [1.72, 10.36, 6.55], [2.53, 3.86, 5.9], [8.21, 9.85, 5.88], [3.22, 5.93, 10.41], [2.52, 3.23, 8.57], [2.19, 9.86, 2.63], [2.97, 2.95, 0.19], [10.7, 3.7, 6.56]], "B": [[4.5, 0.55, 3.35], [4.31, 6.35, 2.2], [0.2, 7.96, 7.2], [9.74, 5.99, 7.71], [6.65, 4.58, 5.0], [7.78, 10.19, 9.77], [1.42, 8.2, 4.95]], "O": [[5.72, 5.72, 4.7], [7.44, 0.46, 5.35], [8.96, 6.72, 8.58], [8.59, 9.07, 9.95], [10.67, 8.65, 8.28], [2.43, 4.34, 9.99], [0.81, 4.45, 5.3], [4.44, 3.9, 2.61], [9.53, 9.54, 2.79], [8.32, 0.55, 9.81], [8.22, 9.03, 7.41], [10.71, 6.68, 6.95], [8.7, 4.79, 1.68], [4.7, 3.23, 10.8], [6.44, 10.11, 9.54], [6.02, 3.4, 8.74], [2.47, 8.7, 1.3], [2.91, 2.89, 4.49], [1.87, 9.19, 4.2], [4.99, 8.21, 8.27], [2.53, 7.54, 9.97], [1.0, 8.65, 6.27], [6.15, 7.74, 10.65], [4.44, 7.65, 5.72], [3.79, 6.67, 3.51], [2.39, 2.64, 1.74], [6.87, 9.25, 2.18], [10.08, 2.17, 6.01], [6.75, 3.09, 1.78], [9.88, 10.54, 5.88], [1.42, 6.9, 4.69], [5.22, 1.53, 2.62], [0.85, 10.78, 2.09], [7.9, 4.92, 4.55], [1.39, 3.37, 7.31], [10.87, 1.21, 10.16], [6.17, 3.25, 4.24], [9.67, 4.66, 7.55], [5.59, 1.6, 6.88], [10.1, 1.07, 3.81], [7.98, 8.65, 4.67], [1.23, 0.33, 7.97], [3.44, 6.02, 1.21], [1.14, 0.68, 5.37], [3.65, 10.73, 2.66], [2.46, 1.81, 9.74], [8.15, 7.23, 2.43], [5.82, 9.83, 6.44], [3.29, 9.74, 6.88], [4.75, 0.46, 4.68], [6.83, 4.63, 10.68], [6.37, 4.18, 6.36], [3.83, 3.41, 7.34], [8.76, 2.85, 10.8], [3.41, 5.4, 5.67], [4.12, 9.43, 10.41], [5.62, 6.45, 2.05], [4.74, 5.44, 9.57], [1.86, 4.83, 3.04], [9.34, 0.82, 1.37], [10.31, 5.9, 3.51], [1.75, 10.02, 10.22]], "P": [[2.7, 8.89, 10.71], [5.54, 4.21, 9.96], [5.67, 2.97, 2.86], [4.36, 6.32, 4.91], [10.51, 0.9, 5.3]], "Si": [[2.81, 3.52, 3.02], [7.86, 3.83, 0.81], [9.05, 8.36, 8.57], [5.49, 8.81, 9.69], [5.92, 0.45, 5.79], [8.13, 8.77, 3.1], [0.82, 5.54, 4.07], [4.6, 8.86, 6.83], [1.31, 0.56, 9.51], [5.49, 3.16, 7.2], [9.36, 1.35, 10.75], [10.22, 0.07, 2.49]]}}, "density": {"method": "The volume that VASP's r²SCAN+rVV10 gave after the learned potential's quench.", "known_error": "It was 4% from the measured density (root mean square) in 45 oxide glasses and dense films.", "g_per_cm3": 2.35}, "thermal_conductivity": {"method": "Calculated by the harmonic theory of Allen and Feldman, in r²SCAN+rVV10 without spin, by our plane-wave PAW DFT code. That relaxed the cell's atoms again at its volume, to 0.003 eV/Å, and found its force constants by perturbation theory, at 500 eV and Γ. They were interpolated to 4×4×4 wavevectors, with the long-ranged forces of the Born charges. A mode's diffusivity sums its couplings to the others by the heat flux, and we gave that sum's delta function a Gaussian's standard deviation of 1.7 meV, which is four spacings of the lower half of the modes. The modes have Bose–Einstein statistics, and the structure is frozen at every temperature. Anharmonicity, the long free paths of sound waves, any electrons' heat and a film's interfaces are left out.", "known_error": "It usually reads low, and it failed its check on films. For about 55 bulk oxide glasses at room temperature, it gave a median 0.8 of the measured value, and 0.65 to 1.1 for eight in ten. About a quarter of those were measured as diffusivities, which we multiplied by our own heat capacities. For 19 oxide and nitride films the median was 0.8 too, but that range was 0.5 to 1.6, and it predicted the changes between one laboratory's films no better than assuming none. In–Zn and In–Ga–Zn oxides read 0.45 to 0.75, and no oxide of Hf or Zr could be checked. Other temperatures are nearly unchecked, and the cold values can be much lower still, as Si₃N₄'s was at 100 K.", "at_300_k_w_per_m_k": 0.891, "along_x_y_and_z_at_300_k_w_per_m_k": [0.792, 0.923, 0.957], "by_temperature_w_per_m_k": {"100 K": 0.447, "150 K": 0.618, "200 K": 0.738, "250 K": 0.825, "300 K": 0.891, "400 K": 0.98, "500 K": 1.04, "600 K": 1.07}}, "dielectric_response": {"method": "Perturbation theory in r²SCAN+rVV10 by our DFT code, on a shifted 2×2×2 mesh, with the ions' part from the harmonic modes at Γ. One soft mode can dominate that part in a cell.", "known_error": "These weren't themselves checked against measurements. In 356 oxide cells both constants were a median 2% above those of a method in VASP, whose static constant erred by about 25% against measured oxides. That one was 1.6 to 1.8 times too high for five of nine films with much La or Zr, and only 0.4 to 0.6 of the four highest measured constants, those of Nb₂O₅, SrTa₂O₆, LaLuO₃ and a bismuth borate.", "electronic_dielectric_constant": 2.27, "static_dielectric_constant": 4.42, "mean_born_charges_e": {"Al": 2.71, "B": 2.25, "O": -1.6, "P": 3.52, "Si": 3.24}}, "run_times": ["r²SCAN+rVV10 relaxation, perturbation theory with a field and Allen–Feldman sums in our DFT code (96 atoms): 321 s on 16 vCPUs (AMD EPYC)."]}